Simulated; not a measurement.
{"formula": "La6RhIr2N", "space_group": "R3", "property": "orbital make-up of the electronic states", "method": {"name": "r²SCAN, with Löwdin's projections of the states", "program": "our DFT code", "known_error": "In our tests on 61 crystals, our DFT code and VASP agreed within 0.05 eV on a centre and 1 point on a share nine times in ten, but another choice of orbitals often changes a share by 10 to 60% of itself, and typically moves a centre by 0.1 eV, or by 0.3 for an early metal's d and 0.7 for a metal's p."}, "notes": ["Our DFT code projects the states on free atoms' orbitals, made orthogonal by Löwdin's method, and our own script averages over energy, so counts and shares are approximate.", "A shell's centre is the mean energy of the middle 80% of its filled states, over all its element's atoms, and its marks are the means around their 10% and 90% points. Its count includes its share of the bonds, so a formally empty shell has one too.", "What a shell has below the lowest energy that is counted, as in the 2s bands of N, O and F, is left out, so its count can be short.", "Energies are from the Fermi level, and states are counted down to −12 eV. A shell may have gaps between its marks, so its centre is a mean and needn't be a level. Weight in a distant band can pull a mark far out, and the centre too.", "Densities of states are of both spins, and are converged to about 5%, except beside narrow peaks and in dips. Those at the Fermi level are averaged over about 0.1 eV, so beside a steep edge they take in its tail.", "The rest of the states lies in shells that aren't named, such as most elements' outer s, or in no orbital, as between the atoms. Most metals' empty p shells aren't projected on, so their neighbours' counts and shares take in part of that weight.", "The d shell of La is wide enough to take in part of the neighbours' states, so its weight in the filled states and at the Fermi level can be too high.", "The f shell of La is empty in the free atom, so its count is mixed in from other states, and its weight in the filled states and at the Fermi level depends much on the projection.", "These states are calculated without spin–orbit coupling, which would split Ir 5d."], "structure": {"cell": {"a": 7.054, "c": 19.491}, "sites": [["La", "9b", 0.0108, 0.7061, 0], ["La", "9b", 0.0348, 0.3473, 0.5055], ["Rh", "3a", 0, 0, 0.4129], ["Ir", "3a", 0, 0, 0.1026], ["Ir", "3a", 0, 0, 0.5917], ["N", "3a", 0, 0, 0.9091]], "relaxed_in": "r²SCAN", "starting_structure": "a calculated one from the Alexandria database"}, "values": {"filled_shells": {"La 5d": {"electrons_per_atom": 1.9, "centre_eV": -2.22, "lower_mark_eV": -3.5, "upper_mark_eV": -0.3}, "La 4f": {"electrons_per_atom": 0.2, "centre_eV": -2.14, "lower_mark_eV": -3.2, "upper_mark_eV": -0.4}, "Rh 4d": {"electrons_per_atom": 8.4, "centre_eV": -2.39, "lower_mark_eV": -3.3, "upper_mark_eV": -1.9}, "Ir 5d": {"electrons_per_atom": 8.0, "centre_eV": -2.68, "lower_mark_eV": -3.4, "upper_mark_eV": -2.0}, "N 2p": {"electrons_per_atom": 4.0, "centre_eV": -2.76, "lower_mark_eV": -3.5, "upper_mark_eV": -1.5}}, "states_at_the_fermi_level_per_eV_per_atom": 0.35, "mean_states_per_eV_per_atom_in_ranges_from_the_fermi_level": {"−1.5 to 0 eV": 0.49, "−0.3 to 0 eV": 0.63, "0 to 0.3 eV": 0.66, "0 to 1.5 eV": 0.97}, "shares_at_the_fermi_level_percent": {"La 5d": 64, "Ir 5d": 6, "La 4f": 6, "Rh 4d": 3, "N 2p": 1, "the rest": 20}, "states_at_the_fermi_level_per_eV_per_atom_of_its_element": {"La 5d": 0.38, "La 4f": 0.034, "Rh 4d": 0.098, "Ir 5d": 0.1, "N 2p": 0.052}}, "ground_state": {"method": "r²SCAN", "program": "our DFT code", "energy_above_hull_meV_per_atom": 98, "magnetic_order": "none"}, "notes_on_the_results": {"notes": ["Within 1.5 eV of the Fermi level the density of states, per eV and atom and averaged over about 0.1 eV, is highest (1.46) at the upper end of that range. Unaveraged, it is under 0.002, as in a gap or a very light band, from about −1.32 to −0.97 eV."]}, "run_times": {"this_property": ["Our DFT code, r²SCAN single point with density of states (10 atoms, 6×6×6 k-mesh, 11×11×11 k-mesh for the density of states): 96 s on 16 vCPUs (Intel Xeon)."]}}